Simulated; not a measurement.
{"formula": "Cu3Si", "space_group": "I4/mmm", "property": "optical response and colour of a metal", "method": {"name": "r²SCAN", "program": "dft", "known_error": "In our tests on 21 metals, its reflectance near 633 nm missed the measured one by 4 percentage points in the median, but by 19 to 28 in copper, TiN and AuAl₂, and in an earlier test by 38 in VN."}, "notes": ["The spectrum is that of independent particles, without local fields or spin–orbit coupling. The free electrons' damping isn't calculated, but taken as 0.1 eV. The transitions between bands are smeared by 0.1 eV, and their lifetimes, which would smooth peaks and dips, are left out.", "A reflectance is a flat surface's at normal incidence, and the colour is that of its mirror reflection in daylight. They and ε are means over polarisations. The film is free-standing and has that mean ε, and the sunlight is AM1.5G. The sphere is far smaller than the wavelength, and a value for a range is a mean over photon energy.", "r²SCAN puts the filled d bands of Cu too high, so any transitions from them begin too low, in a true metal by some tenths of an eV.", "The lowest plasmon is taken as the first energy at which ε₁ rises through zero with an ε₂ under 2, or under 5 if that zero is sharp. The strongest peak of energy loss can lie far higher. Over 8 eV ε₁ often grazes zero, so the plasmon can be many eV wide, and another zero could have counted. Its energy hasn't been tested against measurement."], "caution": "The crystal's structure or ground state is in some doubt; see the notes after the results.", "values": {"unscreened_plasma_energy_of_free_electrons_eV": 7.4, "least_unscreened_plasma_energy_over_polarisations_eV": 6.92, "polarisation_of_plasmon_and_onset": "none, as they are those of the mean ε", "lowest_plasmon_eV": 18.25, "interband_onset_eV": null, "reflectance_percent": {"450 nm": 51, "550 nm": 62, "633 nm": 77, "650 nm": 79}, "permittivity_at_633_nm": {"ε1": -14, "ε2": 9.1}, "interband_ε2": {"0.5 eV": 55, "0.75 eV": 37, "1 eV": 29, "1.25 eV": 32, "1.5 eV": 19, "2 eV": 8.1, "3 eV": 9.8, "5 eV": 8.2}, "plasmonic_quality_−ε1/ε2_at_633_nm": 1.5, "colour_CIELAB": {"L*": 84, "a*": 7, "b*": 11, "C*": 13}, "sunlight_absorbed_by_an_opaque_piece_percent": 26, "daylight_through_a_10_nm_film_percent": 38, "width_of_hyperbolic_range_eV": 0.0, "absorption_of_a_small_sphere_in_water_um2_per_um3": {"400 to 700 nm": 23, "700 to 1350 nm": 2.5}, "mean_interband_ε2_from_800_to_2500_nm": 33}, "structure": {"cell": {"a": 3.594, "c": 7.176}, "sites": [["Cu", "2a", 0, 0, 0], ["Cu", "4d", 0, 0.5, 0.25], ["Si", "2b", 0, 0, 0.5]], "relaxed_in": "r²SCAN", "starting_structure": "a calculated one from the Alexandria database"}, "ground_state": {"method": "r²SCAN", "program": "dft", "energy_above_hull_meV_per_atom": 35, "magnetic_order": "none"}, "notes_on_the_results": {"notes": ["The DFT code found the electrons' ground state again for the spectrum, with its own PAW datasets, at the structure that an earlier build had relaxed. The spectrum's ε₁ includes, at each photon energy, the part from the empty bands above those that are summed, and from the atoms' cores where their datasets allow that.", "The free electrons' plasma energy is 7.40 eV (7.6 across c and 6.9 along c). The mean ε₁ first rises through zero at 3.90 eV, but with an ε₂ of 6.8 that is too damped to count as a plasmon. The lowest zero that is sharp, or has little loss, is the plasmon at 18.25 eV.", "Up to 8 eV, the mean ε₂ of the transitions between bands has local peaks of 10 at 2.8 eV and 8.6 at 4.7 eV. It is already over 1 at 0.3 eV, the lowest energy that is looked at, so no onset is given. A clear window, in which it stays under 1 just above the plasmon, is looked for only where the plasmon lies under 5 eV.", "At 633 nm, depending on the polarisation, it reflects 76% across c and 79% along c, a contrast of 4 points by the unrounded values.", "Between 0.5 and 5 eV, a small sphere of it in water absorbs with its most prominent peak at 3.72 eV, where its cross-section for each volume is 52 μm² per μm³ and ε is −1.3 + 6.8i. The sphere's plasmon needs ε₁ near −3.5 and a small ε₂.", "From 4.63 eV to 5.24 eV, ε₁ is negative for one polarisation and positive for another, and that is the widest of several such stretches. But to count as hyperbolic it has to be larger in size than ε₂ in both, and no such range is 0.05 eV wide. Within that stretch it comes nearest at 5.00 eV, where ε is 0.98 + 8.5i across c and −1.9 + 7.9i along c.", "The remaining notes are on the crystal's structure and ground state.", "Another structure of this formula, one built by analogy in space group Pmmn, lies 22 meV per atom below the crystal."]}, "run_times": {"this_property": ["r²SCAN single point with independent-particle optics (4 atoms, 12×12×12 k-mesh, 16 empty bands, k·p interpolation between the k-points): 51 s on 16 vCPUs (Intel Xeon)."]}}